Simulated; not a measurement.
{"formula": "SrAgGa2", "space_group": "R-3m", "property": "electric field gradients and quadrupole couplings", "method": {"name": "r²SCAN", "program": "dft", "known_error": "In our tests on 74 crystals, 83 quadrupole couplings of various elements lay typically 10% from the measured ones, and within 25% four times in five, though small ones can be far off."}, "notes": ["The gradients are for atoms at rest. Vzz is the tensor's principal value of largest size. A coupling is the size of eQVzz/h, for the isotope's tabulated quadrupole moment Q (Stone, IAEA, INDC(NDS)-0833, 2021)."], "caution": "Some of these results are doubtful; see the notes after them.", "values": {"sites": {"Sr": {"Vzz_1e21_V_per_m2": -0.76, "asymmetry": 0.0, "isotope": "87Sr", "quadrupole_coupling_size_MHz": 5.61, "highest_NQR_line_MHz": 0.935}, "Ag": {"Vzz_1e21_V_per_m2": 8.21, "asymmetry": 0.0}, "Ga": {"Vzz_1e21_V_per_m2": 0.9, "asymmetry": 0.0, "Vzz_axis": "along c", "isotope": "69Ga", "quadrupole_coupling_size_MHz": 3.72, "highest_NQR_line_MHz": 1.86}}}, "structure": {"cell": {"a": 4.422, "c": 16.997}, "sites": [["Sr", "3a", 0, 0, 0], ["Ag", "3b", 0, 0, 0.5], ["Ga", "6c", 0, 0, 0.2087]], "relaxed_in": "r²SCAN", "starting_structure": "a calculated one from the Alexandria database"}, "ground_state": {"method": "r²SCAN", "program": "dft", "energy_above_hull_meV_per_atom": 100, "magnetic_order": "none"}, "notes_on_the_results": {"notes": ["By Löwdin's projections, Ga's p orbital along the axis of Vzz holds 0.80 electrons, and the two across it 0.77 each on average. These counts move charge from anions to cations, so they compare only between sites with like neighbours, and to about 0.03 electron. In our tests an imbalance of under 0.2 electron followed the gradient poorly.", "At Sr and Ag, a coarser mesh of k-points may change the gradient by up to a quarter, or by 0.04 × 10²¹ V/m² where it is small."]}, "run_times": {"this_property": ["r²SCAN single point with electric field gradients, 2 runs (4 atoms): 5 s (5,324 k-points) and 10 s (12,800 k-points) on 16 vCPUs (AMD EPYC).", "r²SCAN single point (4 atoms, 2,560 k-points): 48 s on 4 vCPUs (Intel Xeon).", "Together these used 7.2 vCPU-minutes."]}}